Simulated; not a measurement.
{"formula": "AgPuSe2", "space_group": "P-42_1m", "property": "magnetic ground state among collinear orders", "method": {"name": "r²SCAN+rVV10", "program": "dft", "known_error": "On compounds of Ce, Yb and the actinides in our tests, it told rightly whether a magnet has a net moment or is an antiferromagnet in 29 of 41, and gave moments to 30 of 43 that have no magnetic order."}, "notes": ["The moments are spins alone, and a site's is that within a sphere whose radius is about 0.4 of its atom's shortest bond.", "The values with spin–orbit coupling rest on a further run, with no atom moved and the spins started along c. All the others leave it out. A small change in an actinide's spin doesn't show that the coupling matters little.", "A partly filled 5f shell has several states in r²SCAN, and a calculation can end in one that is up to 0.1 eV per atom above the lowest, with another gap and another ranking of the magnetic orders.", "The moments on plutonium are the spins alone, without the orbital moment, which opposes the spin and is usually as large or larger. The real moments on plutonium, and their order, may be quite different, or they may vanish. With five 5f electrons plutonium's real moment is about 1 μB at most, and with six it is zero, so a larger spin here doesn't mean a larger real moment.", "r²SCAN puts the filled 5f levels of plutonium too high and the empty ones too low, so the real gap may be much wider than r²SCAN's.", "The ground state's two gaps alone don't show whether spin–orbit coupling has inverted the bands.", "With spin–orbit coupling a gap in r²SCAN+rVV10 is usually too narrow, unless the bands are inverted, so it needn't be nearer the real one than the gap without."], "caution": "Some of these results are doubtful; see the notes after them.", "values": {"magnetic_order": "ferromagnetic", "kind_of_order_is_decided_in_this_method": false, "net_moment_μB_per_formula_unit": 5.0, "magnetisation_T": 0.57, "site_moments_μB": {"Pu": 4.82, "Se": -0.07}, "with_spin_orbit": {"sizes_of_spin_moments_μB": {"Pu": 4.64}, "net_spin_moment_μB_per_formula_unit": 4.85}, "without_it_on_the_same_k_points": {"sizes_of_spin_moments_μB": {"Pu": 4.82}, "net_spin_moment_μB_per_formula_unit": 5.0}, "list_of_orders_from_another_structure_or_filling": [{"order": "spins opposed in none of the Pu–Pu pairs at 4.38 Å, half at 5.18 Å, half at 5.41 Å and half at 6.80 Å", "energy_meV_per_magnetic_atom": -100}, {"order": "spins opposed in none of the Pu–Pu pairs at 4.38 Å, half at 5.18 Å, half at 5.41 Å and all at 6.80 Å", "energy_meV_per_magnetic_atom": -96}, {"order": "spins opposed in all of the Pu–Pu pairs at 4.38 Å, half at 5.18 Å, half at 5.41 Å and all at 6.80 Å", "energy_meV_per_magnetic_atom": -89}, {"order": "spins opposed in all of the Pu–Pu pairs at 4.38 Å, half at 5.18 Å, half at 5.41 Å and half at 6.80 Å", "energy_meV_per_magnetic_atom": -85}, {"order": "parallel spins", "energy_meV_per_magnetic_atom": 0}]}, "structure": {"cell": {"a": 6.842, "c": 4.349}, "sites": [["Ag", "2a", 0, 0, 0], ["Pu", "2c", 0, 0.5, 0.2227], ["Se", "4e", 0.2012, 0.7012, 0.73]], "relaxed_in": "r²SCAN+rVV10", "starting_structure": "a calculated one from the Alexandria database"}, "ground_state": {"method": "r²SCAN+rVV10", "program": "dft", "energy_above_hull_meV_per_atom": 14}, "notes_on_the_results": {"notes": ["Opposed spins lay about as low or lower in the rougher runs, and that order may not have been relaxed in the structure by which parallel spins then gained, so the kind of order isn't decided.", "By their coarse meshes of k-points, the list's energies can be several meV off.", "This is the lowest state found from eight collinear starts. The list's distances and energies, per Pu, are from rougher runs with fewer k-points, on the structure to which parallel spins first relaxed. With the two compared states relaxed and with the full k-points, the best other state lies 8.5 meV per Pu higher. The list leaves out further states, from −78 up. In the list, the state at 0 is a metal.", "Parallel spins gain 112 meV per Pu by a distortion that changes the crystal's symmetry, to which an opposed order led, and the comparison allows for that. Much of that gain may come from another filling of the f orbitals, and not from the atoms' moves.", "A distortion to a lower symmetry strains the crystal by up to 0.4% and shifts atoms by up to 0.01 Å, which is averaged out in the structure that is given.", "The list is from before parallel spins gained 112 meV per Pu, so its differences hold much of that gain, and aren't couplings of the spins."]}}